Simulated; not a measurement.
{"formula": "Y5AlSi2", "space_group": "I4/mcm", "property": "relaxed structure and formation energy", "method": {"name": "r²SCAN", "program": "dft", "known_error": "On alloys and other crystals with few anions or none in our tests, it missed measured formation enthalpies by 0.05 eV per atom and volumes by 1.5% on average. Its competing phases and elements may have used any of our builds. Put on one zero, their energies agreed within 0.13 meV per atom in nine of ten, but about one magnetic run in fifty ended in another state."}, "notes": ["A learned potential took the relaxation's first steps, and DFT finished it. No distortion of lower symmetry was looked for, except any that an order of spins or orbitals brings, so the crystal may be unstable against one.", "In our tests the cohesive energies of 22 transition metals missed by 0.4 eV per atom on average, and a compound carries its elements' errors in proportion.", "The states at the Fermi level are averaged over about 0.1 eV.", "A label such as Y1 counts that element's sites, in the structure's order.", "The formation energy is relative to hcp Y (ferromagnetic in r²SCAN, unlike the real metal; the moments lower that metal by about 40 meV per Y atom), fcc Al and diamond Si.", "Our list of phases has no other structure of this formula, so none was compared."], "values": {"formation_energy_eV_per_atom": -0.631, "energy_above_hull_meV_per_atom": 18, "cohesive_energy_eV_per_atom": 4.82, "band_gap_eV": 0.0, "states_at_fermi_level_per_eV_per_atom": 0.54, "unenhanced_sommerfeld_coefficient_mJ_per_K2_per_mol_of_atoms": 1.28, "density_g_per_cm3": 4.29, "volume_Å3_per_atom": 25.51, "magnetic_order": "antiferromagnetic", "kind_of_order_is_decided_in_this_method": true, "net_moment_μB_per_formula_unit": 0.0, "dimensions_of_bonding": 3, "is_polar": false, "nearest_neighbours_Å": {"Si–Si": 2.79, "Y–Si": 2.94, "Y–Al": 3.23}, "neighbours": {"Y1": "4 Si at 3.02 Å, 8 Y at 3.46 Å and 2 Al at 3.47 Å", "Y2": "3 Si (1 at 2.94 and 2 at 3.02 Å), 2 Al at 3.23 Å and 4 Y (2 at 3.46, 1 at 3.51 and 1 at 3.66 Å)", "Al": "10 Y (8 at 3.23 and 2 at 3.47 Å)", "Si": "1 Si at 2.79 Å and 8 Y (2 at 2.94 and 6 at 3.02 Å)"}, "lowest_mixture_of_other_formulas": [{"formula": "Y5Si3", "space_group": "P6_3/mcm", "share_of_atoms": 0.619, "formation_energy_eV_per_atom": -0.784, "structure_is_from": "the Materials Project"}, {"formula": "Y12Al7Si", "space_group": "I4/mcm", "share_of_atoms": 0.357, "formation_energy_eV_per_atom": -0.458, "structure_is_from": "the Materials Project"}, {"formula": "Y", "share_of_atoms": 0.024}], "energy_above_that_mixture_meV_per_atom": 18}, "structure": {"cell": {"a": 7.672, "c": 13.869}, "sites": [["Y", "4c", 0, 0, 0], ["Y", "16l", 0.1685, 0.6685, 0.1407], ["Al", "4a", 0, 0, 0.25], ["Si", "8h", 0.3714, 0.8714, 0]], "relaxed_in": "r²SCAN", "before_relaxation": {"source": "a calculated one from the Alexandria database", "space_group": "I4/mcm", "cell": {"a": 7.621, "c": 13.983}, "sites": [["Y", "4c", 0, 0, 0], ["Y", "16l", 0.1716, 0.6716, 0.141], ["Al", "4a", 0, 0, 0.25], ["Si", "8h", 0.3756, 0.8756, 0]]}}, "notes_on_the_results": {"notes": ["The hull is built from a list of measured and predicted phases of these elements, in the same method. Most of those were relaxed by a learned potential and then loosely by DFT, which in a few left the potential's cell as it was. Unlike the crystal, the competing phases and elements weren't searched for opposed orders of spins that no one atom holds, which could lower some of them.", "The relaxed crystal is itself among the listed phases, one from Alexandria.", "Each spin is spread over several atoms or lies between them. The spin density's absolute value adds up to 0.77 μB per formula unit, and the moments within atomic spheres, without their signs, to 0.17. The state that counts as parallel spins has a net moment of 0.67 μB per formula unit. DFT often gives a metal weak moments that the real one lacks, so this one's may not be real.", "Another opposed order of its spins, which wasn't relaxed, may lie as low, and would have somewhat different moments and bands."]}, "run_times": {"relaxation_and_ground_state": ["The learned potential PET-MAD, first guess at the structure, which DFT may not use (16 atoms): 10 s on 4 vCPUs (Intel Xeon).", "r²SCAN single point, 6 runs (16 atoms): from 11 s (75 k-points, light settings) to 40 s (75 k-points, spin-polarised, light settings) on 4 vCPUs (AMD EPYC), summing to 2.5 min.", "r²SCAN single point, 6 runs (16 atoms): from 7 s (245 k-points) to 36 s (75 k-points, spin-polarised, light settings) on 16 vCPUs (AMD EPYC), summing to 1.9 min.", "r²SCAN relaxation, 3 runs (16 atoms, 5 steps): from 11 s (5×5×5 k-mesh) to 28 s (5×5×5 k-mesh, spin-polarised) on 16 vCPUs (AMD EPYC), summing to 51 s.", "r²SCAN single point, 20 runs (spin-polarised): from 31 s (16 atoms, 4×4×4 k-mesh, light settings) to 9.5 min (32 atoms, 32 k-points, light settings) on 4 vCPUs (Intel Xeon), summing to 72 min.", "r²SCAN single point, 2 runs (32 atoms, 128 k-points, spin-polarised): 74 s to 9.6 min each on 16 vCPUs (Intel Xeon).", "r²SCAN single point with band energies (16 atoms, 245 k-points, bands at 70 k-points, spin-polarised): 4.8 min on 4 vCPUs (Intel Xeon).", "Together these used 8.9 vCPU-hours."]}}